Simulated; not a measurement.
{"formula": "InGaTe3", "space_group": "Cc", "property": "effective masses", "method": {"name": "r²SCAN+rVV10 without spin–orbit coupling or phonons, as the bare bands' conductivity masses, averaged over each edge's carriers at 300 K", "program": "The DFT code and BoltzTraP2 26.3.1", "known_error": "In our tests against HSE06 with spin–orbit coupling, r²SCAN's mean masses were 8% off for the electrons of 12 semiconductors and 13% off for the holes of nine, which were mostly too light."}, "notes": ["A carrier's mass is the harmonic mean over directions.", "The distance to the next band is the least at one k-point, among the states within 0.1 eV of the edge.", "Spin–orbit coupling on its heavy atoms can change the masses markedly.", "Coordinates of k are in the reciprocal axes of the conventional cell.", "The remaining notes are on the crystal's structure and ground state.", "Without spin–orbit coupling, a narrow gap in r²SCAN+rVV10 of a compound of Sb, Te, Hg or Tl can be too wide as well as too narrow.", "With spin–orbit coupling a gap in r²SCAN+rVV10 is usually too narrow, so it needn't be nearer the real one than the gap without."], "values": {"electron_mass_mₑ": 0.34, "electron_masses_by_direction_mₑ": {"at 3° from [101]": 0.19, "at 3° from [10−1]": 0.5, "along b": 0.74}, "electron_density_of_states_mass_mₑ": 0.65, "effective_density_of_conduction_states_at_300_K_per_cm3": 1.3e+19, "conduction_bottom_at": "near k = (0.33, 1, −0.33)", "distance_to_the_next_conduction_band_eV": 0.15, "hole_mass_mₑ": 0.4, "hole_masses_by_direction_mₑ": {"at 4° from the normal to the ab plane": 0.16, "along b": 1.2, "at 4° from a": 1.7}, "hole_density_of_states_mass_mₑ": 0.62, "effective_density_of_valence_states_at_300_K_per_cm3": 1.2e+19, "valence_top_at": "Γ", "distance_to_the_next_valence_band_eV": 0.14}, "structure": {"cell": {"a": 7.439, "b": 12.891, "c": 7.454, "beta": 110.14}, "sites": [["In", "4a", 0, 0.0895, 0], ["Ga", "4a", 0.0264, 0.2515, 0.5003], ["Te", "4a", 0.1097, 0.4162, 0.3521], ["Te", "4a", 0.1444, 0.2715, 0.8813], ["Te", "4a", 0.18, 0.085, 0.4014]], "relaxed_in": "r²SCAN+rVV10", "starting_structure": "a calculated one, made by putting other elements into a structure from the Materials Project or the Crystallography Open Database and relaxing it with the learned potential PET-OMat"}, "ground_state": {"method": "r²SCAN+rVV10", "program": "dft", "energy_above_hull_meV_per_atom": 3, "magnetic_order": "none"}, "run_times": {"this_property": ["r²SCAN+rVV10 single point with band energies, 6 runs (10 atoms, 3×3×3 k-mesh): from 14 s (bands at 55 k-points) to 39 s (bands at 320 k-points) on 16 vCPUs (AMD EPYC), summing to 2.8 min.", "r²SCAN+rVV10 single point with band energies (10 atoms, 3×3×3 k-mesh, bands at 1 k-point): 14 s on 4 vCPUs (AMD EPYC).", "BoltzTraP2, band interpolation and Boltzmann transport (10 atoms, 6 bands, 666 irreducible k-points): 29 s on 4 vCPUs (AMD EPYC).", "Together these used 47 vCPU-minutes."]}}